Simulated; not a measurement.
{"material": "amorphous B₀.₉Pr₀.₁O₁.₅ on GaN", "family": "amorphous insulators on GaN and silicon carbide", "design": {"channel": "GaN", "host": "B", "guest": "Pr", "share": 0.1, "nitrogen": 0}, "what": "one periodic stack of amorphous B₀.₉Pr₀.₁O₁.₅ and GaN(0001), with two interfaces", "formula": "Ga120Pr5B47H18N120O87", "method": "Quenched from the melt with the learned potential PET-MAD, and partly relaxed in r²SCAN (our DFT code) with the channel's inner planes held. The barriers use this stack's line-up, HSE06 edges for the channel, and dielectric-dependent PBE0 edges for the vibrating glass. The channel is two mirrored halves, whose backs are capped with hydrogen and face each other across a gap.", "check_against_measurements": {"summary": "Barriers for holes were compared with 18 photoemission values from three groups, mostly of simple oxides on GaN. A change of insulator within one group's values was 0.63 eV off, against 1.03 eV for predicting no change, but among the metal oxides alone it was hardly better than predicting no change. Barriers for electrons failed the same check (1.6 eV off, no better than no change), and oxynitrides, the interface's own dipole and the other properties are unchecked.", "properties": {"barrier for holes": {"bar": "missed, with an error in a change of 0.63 eV, where 0.5 was allowed and predicting no change gives 1.03", "least_change_taken_as_resolved": "0.65 eV"}}, "failed": {"barrier for electrons": "an error in a change of 1.63 eV, against a bar of 0.50 and 1.60 for predicting no change"}}, "known_limit": "Against 12 measured cases on GaN and SiC, ten of this method's conduction edges were within about 0.8 eV, as often high as low. MgO's was about 3 eV too low, and that of an oxide of Al and Ti 1.5 eV too high. So a change in the barrier for electrons between insulators was no better than predicting none. Where our DFT code holds a lanthanide's 4f shell in the core, it uses pslibrary's PAW files with an added f projector. That projector was set by agreement with VASP, so a repeat in VASP isn't wholly independent.", "caveats": ["The learned potential treated Pr as La. DFT has Pr with its 4f shell in the core, so the edges leave out any 4f levels.", "By our own rule, a cell is partly crystallised if its cations' strongest Bragg peak is over half a perfect crystal's. Glassy ones have 0.15 to 0.4 of it, and some lie between.", "The hybrid's gaps of these glasses can miss those of real films by about 2 eV either way. Silica's is 9.9 eV against a measured 8.9 (Afanas'ev and Stesmans, 2000), and MgO's barriers on GaN are 2.3 eV for holes and 0.1 for electrons, against a measured 1.2 and 2.8 (Supardan and colleagues, 2019)."], "quench_ps": 13.8, "partly_crystallised": false, "strongest_bragg_peak_of_the_cations": 0.117, "barriers_ev": {"electrons": 4.53, "holes": 1.405}, "r2scan_gap_at_one_k_point_ev": 1.564, "largest_force_left_ev_angstrom": 0.156, "structure_from_learned_potential": {"lattice_angstrom": [[9.567, 5.524, 0.0], [-9.567, 5.524, 0.0], [0.0, 0.0, 48.52]], "sites_fractional": [["Ga", 0.9903, 0.4909, 0.5785], ["Ga", 0.1462, 0.8179, 0.5772], ["Ga", 0.9999, 0.9999, 0.5759], ["Ga", 0.1705, 0.3389, 0.577], ["Ga", 0.3321, 0.6724, 0.5779], ["Ga", 0.3403, 0.1684, 0.5789], ["Ga", 0.4933, 0.5018, 0.5785], ["Ga", 0.6705, 0.8381, 0.5772], ["Ga", 0.4983, 0.0023, 0.5768], ["Ga", 0.6603, 0.3387, 0.5807], ["Ga", 0.8289, 0.6526, 0.5795], ["Ga", 0.8325, 0.1677, 0.5796], ["N", 0.1604, 0.6593, 0.5651], ["N", 0.3217, 0.9907, 0.5666], ["N", 0.1722, 0.1689, 0.5656], ["N", 0.3337, 0.5092, 0.5639], ["N", 0.5027, 0.8372, 0.5652], ["N", 0.4967, 0.3386, 0.5647], ["N", 0.6659, 0.6679, 0.5669], ["N", 0.8334, 0.0021, 0.5643], ["N", 0.6661, 0.1706, 0.5662], ["N", 0.83, 0.494, 0.5634], ["N", 0.9881, 0.8285, 0.5639], ["N", 0.9993, 0.3285, 0.565], ["Ga", 0.1654, 0.6646, 0.5248], ["Ga", 0.3311, 0.9989, 0.5251], ["Ga", 0.1682, 0.1675, 0.5249], ["Ga", 0.3338, 0.5014, 0.5244], ["Ga", 0.5004, 0.8335, 0.5246], ["Ga", 0.5004, 0.3344, 0.5249], ["Ga", 0.6671, 0.6665, 0.5255], ["Ga", 0.8332, 0.0007, 0.5245], ["Ga", 0.668, 0.1688, 0.5255], ["Ga", 0.8329, 0.4993, 0.5244], ["Ga", 0.9978, 0.8321, 0.5242], ["Ga", 0.9996, 0.3326, 0.525], ["N", 0.0, 0.5, 0.5115], ["N", 0.1667, 0.8333, 0.5115], ["N", 0.0, 0.0, 0.5115], ["N", 0.1667, 0.3333, 0.5115], ["N", 0.3333, 0.6667, 0.5115], ["N", 0.3333, 0.1667, 0.5115], ["N", 0.5, 0.5, 0.5115], ["N", 0.6667, 0.8333, 0.5115], ["N", 0.5, 0.0, 0.5115], ["N", 0.6667, 0.3333, 0.5115], ["N", 0.8333, 0.6667, 0.5115], ["N", 0.8333, 0.1667, 0.5115], ["Ga", 0.0, 0.5, 0.4712], ["Ga", 0.1667, 0.8333, 0.4712], ["Ga", 0.0, 0.0, 0.4712], ["Ga", 0.1667, 0.3333, 0.4712], ["Ga", 0.3333, 0.6667, 0.4712], ["Ga", 0.3333, 0.1667, 0.4712], ["Ga", 0.5, 0.5, 0.4712], ["Ga", 0.6667, 0.8333, 0.4712], ["Ga", 0.5, 0.0, 0.4712], ["Ga", 0.6667, 0.3333, 0.4712], ["Ga", 0.8333, 0.6667, 0.4712], ["Ga", 0.8333, 0.1667, 0.4712], ["N", 0.1667, 0.6667, 0.458], ["N", 0.3333, 1.0, 0.458], ["N", 0.1667, 0.1667, 0.458], ["N", 0.3333, 0.5, 0.458], ["N", 0.5, 0.8333, 0.458], ["N", 0.5, 0.3333, 0.458], ["N", 0.6667, 0.6667, 0.458], ["N", 0.8333, 1.0, 0.458], ["N", 0.6667, 0.1667, 0.458], ["N", 0.8333, 0.5, 0.458], ["N", 0.0, 0.8333, 0.458], ["N", 1.0, 0.3333, 0.458], ["Ga", 0.1667, 0.6667, 0.4177], ["Ga", 0.3333, 1.0, 0.4177], ["Ga", 0.1667, 0.1667, 0.4177], ["Ga", 0.3333, 0.5, 0.4177], ["Ga", 0.5, 0.8333, 0.4177], ["Ga", 0.5, 0.3333, 0.4177], ["Ga", 0.6667, 0.6667, 0.4177], ["Ga", 0.8333, 1.0, 0.4177], ["Ga", 0.6667, 0.1667, 0.4177], ["Ga", 0.8333, 0.5, 0.4177], ["Ga", 0.0, 0.8333, 0.4177], ["Ga", 1.0, 0.3333, 0.4177], ["N", 0.0, 0.5, 0.4045], ["N", 0.1667, 0.8333, 0.4045], ["N", 0.0, 0.0, 0.4045], ["N", 0.1667, 0.3333, 0.4045], ["N", 0.3333, 0.6667, 0.4045], ["N", 0.3333, 0.1667, 0.4045], ["N", 0.5, 0.5, 0.4045], ["N", 0.6667, 0.8333, 0.4045], ["N", 0.5, 0.0, 0.4045], ["N", 0.6667, 0.3333, 0.4045], ["N", 0.8333, 0.6667, 0.4045], ["N", 0.8333, 0.1667, 0.4045], ["Ga", 0.0, 0.5, 0.3642], ["Ga", 0.1667, 0.8333, 0.3642], ["Ga", 0.0, 0.0, 0.3642], ["Ga", 0.1667, 0.3333, 0.3642], ["Ga", 0.3333, 0.6667, 0.3642], ["Ga", 0.3333, 0.1667, 0.3642], ["Ga", 0.5, 0.5, 0.3642], ["Ga", 0.6667, 0.8333, 0.3642], ["Ga", 0.5, 0.0, 0.3642], ["Ga", 0.6667, 0.3333, 0.3642], ["Ga", 0.8333, 0.6667, 0.3642], ["Ga", 0.8333, 0.1667, 0.3642], ["N", 0.1667, 0.6667, 0.351], ["N", 0.3333, 1.0, 0.351], ["N", 0.1667, 0.1667, 0.351], ["N", 0.3333, 0.5, 0.351], ["N", 0.5, 0.8333, 0.351], ["N", 0.5, 0.3333, 0.351], ["N", 0.6667, 0.6667, 0.351], ["N", 0.8333, 1.0, 0.351], ["N", 0.6667, 0.1667, 0.351], ["N", 0.8333, 0.5, 0.351], ["N", 0.0, 0.8333, 0.351], ["N", 1.0, 0.3333, 0.351], ["H", 0.3333, 1.0, 0.3299], ["H", 0.1667, 0.1667, 0.3299], ["H", 0.3333, 0.5, 0.3299], ["H", 0.5, 0.8333, 0.3299], ["H", 0.6667, 0.6667, 0.3299], ["H", 0.6667, 0.1667, 0.3299], ["H", 0.8333, 0.5, 0.3299], ["H", 0.0, 0.8333, 0.3299], ["H", 1.0, 0.3333, 0.3299], ["Ga", 0.995, 0.495, 0.9986], ["Ga", 0.1701, 0.8454, 0.0026], ["Ga", 0.0004, 0.0026, 0.0017], ["Ga", 0.1648, 0.3325, 0.0009], ["Ga", 0.3346, 0.6702, 0.0059], ["Ga", 0.3334, 0.1658, 0.001], ["Ga", 0.5026, 0.4994, 0.0006], ["Ga", 0.6715, 0.8339, 0.0004], ["Ga", 0.4987, 0.0004, 0.9992], ["Ga", 0.6605, 0.3365, 0.9986], ["Ga", 0.8431, 0.6693, 0.999], ["Ga", 0.8311, 0.1664, 0.0007], ["N", 0.1641, 0.6684, 0.0113], ["N", 0.3374, 0.002, 0.015], ["N", 0.1664, 0.1684, 0.0135], ["N", 0.3347, 0.5024, 0.0131], ["N", 0.5037, 0.8346, 0.0131], ["N", 0.4959, 0.3322, 0.0143], ["N", 0.6727, 0.6668, 0.0122], ["N", 0.8345, 0.0015, 0.015], ["N", 0.6638, 0.1694, 0.0117], ["N", 0.8327, 0.4976, 0.0126], ["N", 0.9997, 0.8376, 0.0147], ["N", 0.9984, 0.3331, 0.0136], ["Ga", 0.1644, 0.6662, 0.0538], ["Ga", 0.3345, 0.0009, 0.0543], ["Ga", 0.1667, 0.1665, 0.0538], ["Ga", 0.3339, 0.4988, 0.0542], ["Ga", 0.5025, 0.8354, 0.0541], ["Ga", 0.4999, 0.3328, 0.0538], ["Ga", 0.6683, 0.6669, 0.053], ["Ga", 0.834, 0.0006, 0.0542], ["Ga", 0.6663, 0.1677, 0.0528], ["Ga", 0.8327, 0.4992, 0.053], ["Ga", 0.9987, 0.8337, 0.0543], ["Ga", 0.9993, 0.3329, 0.0536], ["N", 0.0, 0.5, 0.0667], ["N", 0.1667, 0.8333, 0.0667], ["N", 0.0, 0.0, 0.0667], ["N", 0.1667, 0.3333, 0.0667], ["N", 0.3333, 0.6667, 0.0667], ["N", 0.3333, 0.1667, 0.0667], ["N", 0.5, 0.5, 0.0667], ["N", 0.6667, 0.8333, 0.0667], ["N", 0.5, 0.0, 0.0667], ["N", 0.6667, 0.3333, 0.0667], ["N", 0.8333, 0.6667, 0.0667], ["N", 0.8333, 0.1667, 0.0667], ["Ga", 0.0, 0.5, 0.1071], ["Ga", 0.1667, 0.8333, 0.1071], ["Ga", 0.0, 0.0, 0.1071], ["Ga", 0.1667, 0.3333, 0.1071], ["Ga", 0.3333, 0.6667, 0.1071], ["Ga", 0.3333, 0.1667, 0.1071], ["Ga", 0.5, 0.5, 0.1071], ["Ga", 0.6667, 0.8333, 0.1071], ["Ga", 0.5, 0.0, 0.1071], ["Ga", 0.6667, 0.3333, 0.1071], ["Ga", 0.8333, 0.6667, 0.1071], ["Ga", 0.8333, 0.1667, 0.1071], ["N", 0.1667, 0.6667, 0.1202], ["N", 0.3333, 1.0, 0.1202], ["N", 0.1667, 0.1667, 0.1202], ["N", 0.3333, 0.5, 0.1202], ["N", 0.5, 0.8333, 0.1202], ["N", 0.5, 0.3333, 0.1202], ["N", 0.6667, 0.6667, 0.1202], ["N", 0.8333, 1.0, 0.1202], ["N", 0.6667, 0.1667, 0.1202], ["N", 0.8333, 0.5, 0.1202], ["N", 0.0, 0.8333, 0.1202], ["N", 1.0, 0.3333, 0.1202], ["Ga", 0.1667, 0.6667, 0.1606], ["Ga", 0.3333, 1.0, 0.1606], ["Ga", 0.1667, 0.1667, 0.1606], ["Ga", 0.3333, 0.5, 0.1606], ["Ga", 0.5, 0.8333, 0.1606], ["Ga", 0.5, 0.3333, 0.1606], ["Ga", 0.6667, 0.6667, 0.1606], ["Ga", 0.8333, 1.0, 0.1606], ["Ga", 0.6667, 0.1667, 0.1606], ["Ga", 0.8333, 0.5, 0.1606], ["Ga", 0.0, 0.8333, 0.1606], ["Ga", 1.0, 0.3333, 0.1606], ["N", 0.0, 0.5, 0.1738], ["N", 0.1667, 0.8333, 0.1738], ["N", 0.0, 0.0, 0.1738], ["N", 0.1667, 0.3333, 0.1738], ["N", 0.3333, 0.6667, 0.1738], ["N", 0.3333, 0.1667, 0.1738], ["N", 0.5, 0.5, 0.1738], ["N", 0.6667, 0.8333, 0.1738], ["N", 0.5, 0.0, 0.1738], ["N", 0.6667, 0.3333, 0.1738], ["N", 0.8333, 0.6667, 0.1738], ["N", 0.8333, 0.1667, 0.1738], ["Ga", 0.0, 0.5, 0.2141], ["Ga", 0.1667, 0.8333, 0.2141], ["Ga", 0.0, 0.0, 0.2141], ["Ga", 0.1667, 0.3333, 0.2141], ["Ga", 0.3333, 0.6667, 0.2141], ["Ga", 0.3333, 0.1667, 0.2141], ["Ga", 0.5, 0.5, 0.2141], ["Ga", 0.6667, 0.8333, 0.2141], ["Ga", 0.5, 0.0, 0.2141], ["Ga", 0.6667, 0.3333, 0.2141], ["Ga", 0.8333, 0.6667, 0.2141], ["Ga", 0.8333, 0.1667, 0.2141], ["N", 0.1667, 0.6667, 0.2273], ["N", 0.3333, 1.0, 0.2273], ["N", 0.1667, 0.1667, 0.2273], ["N", 0.3333, 0.5, 0.2273], ["N", 0.5, 0.8333, 0.2273], ["N", 0.5, 0.3333, 0.2273], ["N", 0.6667, 0.6667, 0.2273], ["N", 0.8333, 1.0, 0.2273], ["N", 0.6667, 0.1667, 0.2273], ["N", 0.8333, 0.5, 0.2273], ["N", 0.0, 0.8333, 0.2273], ["N", 1.0, 0.3333, 0.2273], ["H", 0.3333, 1.0, 0.2483], ["H", 0.1667, 0.1667, 0.2483], ["H", 0.3333, 0.5, 0.2483], ["H", 0.5, 0.8333, 0.2483], ["H", 0.6667, 0.6667, 0.2483], ["H", 0.6667, 0.1667, 0.2483], ["H", 0.8333, 0.5, 0.2483], ["H", 0.0, 0.8333, 0.2483], ["H", 1.0, 0.3333, 0.2483], ["O", 0.7195, 0.1116, 0.8299], ["O", 0.2319, 0.1407, 0.7331], ["B", 0.4324, 0.9734, 0.9376], ["O", 0.6398, 0.4647, 0.8661], ["B", 0.673, 0.6384, 0.7062], ["B", 0.5932, 0.6884, 0.8557], ["O", 0.1599, 0.5005, 0.9278], ["O", 0.3139, 0.232, 0.6714], ["O", 0.4986, 0.7632, 0.9228], ["O", 0.0082, 0.451, 0.961], ["B", 0.7781, 0.0016, 0.63], ["B", 0.0649, 0.2238, 0.7081], ["B", 0.372, 0.181, 0.7329], ["O", 0.2386, 0.1347, 0.6258], ["O", 0.9663, 0.0805, 0.9156], ["B", 0.9998, 0.6382, 0.8952], ["O", 0.141, 0.2736, 0.8207], ["B", 0.7517, 0.9264, 0.874], ["B", 0.7708, 0.0677, 0.8088], ["B", 0.8875, 0.7835, 0.7806], ["O", 0.6872, 0.5555, 0.725], ["B", 0.2677, 0.2259, 0.8786], ["O", 0.109, 0.8718, 0.8371], ["B", 0.2576, 0.3209, 0.6725], ["B", 0.3162, 0.7495, 0.6794], ["B", 0.1886, 0.2263, 0.7449], ["O", 0.4561, 0.2812, 0.7519], ["B", 0.6713, 0.3636, 0.666], ["O", 0.3223, 0.989, 0.9293], ["O", 0.9444, 0.1388, 0.6937], ["O", 0.4849, 0.4384, 0.7876], ["O", 0.1969, 0.7329, 0.6913], ["B", 0.566, 0.419, 0.9496], ["B", 0.8212, 0.0034, 0.9611], ["O", 0.9209, 0.6705, 0.965], ["O", 0.9874, 0.956, 0.68], ["O", 0.6783, 0.9425, 0.8942], ["O", 0.2117, 0.5956, 0.8409], ["B", 0.0054, 0.2321, 0.8218], ["O", 0.0259, 0.6324, 0.8271], ["O", 0.1863, 0.3192, 0.6958], ["O", 0.1241, 0.1194, 0.8781], ["O", 0.3366, 0.7191, 0.6152], ["B", 0.9543, 0.0605, 0.6695], ["O", 0.5391, 0.6083, 0.7], ["O", 0.8613, 0.7295, 0.7537], ["B", 0.4046, 0.3493, 0.7671], ["B", 0.8705, 0.4328, 0.6354], ["B", 0.9237, 0.8262, 0.6902], ["O", 0.1125, 0.7999, 0.6521], ["Pr", 0.3172, 0.474, 0.8342], ["Pr", 0.6021, 0.2784, 0.8918], ["O", 0.0246, 0.7125, 0.6073], ["O", 0.2722, 0.3269, 0.7635], ["B", 0.7572, 0.597, 0.7495], ["B", 0.3223, 0.4347, 0.6273], ["O", 0.9964, 0.0017, 0.6136], ["B", 0.1099, 0.6217, 0.8468], ["O", 0.7155, 0.5039, 0.7711], ["B", 0.2394, 0.0202, 0.9481], ["O", 0.9447, 0.5653, 0.6471], ["O", 0.7595, 0.3346, 0.6511], ["O", 0.9664, 0.0217, 0.9617], ["O", 0.7803, 0.762, 0.6957], ["B", 0.6502, 0.7516, 0.6381], ["O", 0.4533, 0.495, 0.6159], ["O", 0.1409, 0.0325, 0.9298], ["O", 0.6552, 0.4407, 0.8174], ["O", 0.636, 0.3603, 0.9621], ["O", 0.1988, 0.3714, 0.6138], ["B", 0.0356, 0.7594, 0.821], ["O", 0.7201, 0.8694, 0.9638], ["O", 0.9534, 0.2874, 0.8412], ["O", 0.5194, 0.9866, 0.9158], ["O", 0.4626, 0.9723, 0.6177], ["O", 0.2996, 0.3603, 0.8789], ["O", 0.7607, 0.2657, 0.867], ["O", 0.9724, 0.7615, 0.7967], ["O", 0.1264, 0.6919, 0.943], ["O", 0.5931, 0.6009, 0.8345], ["B", 0.563, 0.8887, 0.9112], ["O", 0.1417, 0.8842, 0.9657], ["O", 0.5081, 0.4903, 0.9633], ["B", 0.103, 0.7659, 0.68], ["O", 0.456, 0.9509, 0.9637], ["O", 0.7116, 0.5025, 0.6085], ["O", 0.982, 0.7465, 0.9006], ["O", 0.9058, 0.3996, 0.6113], ["O", 0.6157, 0.0959, 0.7043], ["O", 0.9117, 0.1335, 0.8036], ["O", 0.3797, 0.8404, 0.6581], ["B", 0.7422, 0.8995, 0.7755], ["Pr", 0.4136, 0.5352, 0.9145], ["B", 0.6823, 0.5422, 0.6332], ["O", 0.9574, 0.5229, 0.9127], ["O", 0.4784, 0.6426, 0.871], ["B", 0.4601, 0.0943, 0.626], ["O", 0.6841, 0.9585, 0.7924], ["O", 0.3571, 0.1755, 0.878], ["O", 0.8149, 0.1208, 0.9639], ["B", 0.5519, 0.1713, 0.703], ["O", 0.8055, 0.1139, 0.616], ["O", 0.9973, 0.7589, 0.6956], ["B", 0.0586, 0.553, 0.9326], ["O", 0.0966, 0.6556, 0.8744], ["O", 0.6457, 0.4687, 0.6572], ["O", 0.7202, 0.6835, 0.6339], ["O", 0.169, 0.3534, 0.9633], ["Pr", 0.1812, 0.923, 0.8802], ["O", 0.8186, 0.8496, 0.7893], ["O", 0.6032, 0.2964, 0.6892], ["B", 0.0962, 0.097, 0.6297], ["B", 0.6334, 0.5006, 0.8405], ["B", 0.0529, 0.7454, 0.9553], ["B", 0.8112, 0.2252, 0.8464], ["B", 0.0282, 0.6925, 0.6348], ["O", 0.0655, 0.153, 0.6518], ["O", 0.8886, 0.0297, 0.8695], ["O", 0.4042, 0.1012, 0.6504], ["B", 0.1134, 0.4233, 0.9514], ["O", 0.8127, 0.9913, 0.6569], ["O", 0.5494, 0.4166, 0.922], ["O", 0.4991, 0.195, 0.6067], ["O", 0.314, 0.1365, 0.9647], ["O", 0.0646, 0.2133, 0.7362], ["B", 0.6219, 0.4622, 0.7917], ["O", 0.3138, 0.4368, 0.6561], ["O", 0.4236, 0.1219, 0.7162], ["Pr", 0.7046, 0.9601, 0.7067], ["O", 0.5562, 0.7334, 0.658], ["O", 0.6801, 0.8625, 0.6188], ["O", 0.3811, 0.684, 0.6915], ["B", 0.0321, 0.0484, 0.9357], ["B", 0.3888, 0.8342, 0.6305], ["B", 0.9939, 0.0836, 0.8876], ["O", 0.7197, 0.8913, 0.7482], ["B", 0.3202, 0.1605, 0.6498], ["B", 0.4867, 0.664, 0.6816], ["O", 0.71, 0.8166, 0.8566]]}, "structure_after_r2scan": {"lattice_angstrom": [[9.567, 5.524, 0.0], [-9.567, 5.524, 0.0], [0.0, 0.0, 48.52]], "sites_fractional": [["Ga", 0.9915, 0.4899, 0.5781], ["Ga", 0.1471, 0.8162, 0.5771], ["Ga", 0.0011, 0.9999, 0.5758], ["Ga", 0.1724, 0.3382, 0.5771], ["Ga", 0.3336, 0.6714, 0.5779], ["Ga", 0.341, 0.1665, 0.579], ["Ga", 0.4945, 0.5002, 0.5787], ["Ga", 0.6723, 0.8373, 0.5772], ["Ga", 0.4996, 0.0014, 0.5768], ["Ga", 0.6619, 0.337, 0.5806], ["Ga", 0.8296, 0.651, 0.5793], ["Ga", 0.8341, 0.1678, 0.5802], ["N", 0.1622, 0.6584, 0.5648], ["N", 0.3226, 0.9891, 0.5665], ["N", 0.1738, 0.1684, 0.5654], ["N", 0.3354, 0.5084, 0.5639], ["N", 0.5044, 0.8366, 0.5652], ["N", 0.4978, 0.3369, 0.5647], ["N", 0.6668, 0.6666, 0.5668], ["N", 0.8344, 0.0018, 0.5644], ["N", 0.6677, 0.1695, 0.5662], ["N", 0.8316, 0.4936, 0.5631], ["N", 0.9894, 0.8279, 0.564], ["N", 0.0011, 0.3272, 0.5649], ["Ga", 0.1657, 0.6645, 0.5247], ["Ga", 0.3312, 0.9986, 0.5251], ["Ga", 0.1685, 0.1677, 0.525], ["Ga", 0.3339, 0.5013, 0.5245], ["Ga", 0.5007, 0.8335, 0.5247], ["Ga", 0.5005, 0.3343, 0.525], ["Ga", 0.6671, 0.6664, 0.5256], ["Ga", 0.8333, 0.0009, 0.5246], ["Ga", 0.6684, 0.1688, 0.5256], ["Ga", 0.8331, 0.4992, 0.5243], ["Ga", 0.9978, 0.832, 0.5244], ["Ga", 0.9997, 0.3322, 0.5251], ["N", 0.0, 0.5, 0.5115], ["N", 0.1667, 0.8333, 0.5115], ["N", 0.0, 0.0, 0.5115], ["N", 0.1667, 0.3333, 0.5115], ["N", 0.3333, 0.6667, 0.5115], ["N", 0.3333, 0.1667, 0.5115], ["N", 0.5, 0.5, 0.5115], ["N", 0.6667, 0.8333, 0.5115], ["N", 0.5, 0.0, 0.5115], ["N", 0.6667, 0.3333, 0.5115], ["N", 0.8333, 0.6667, 0.5115], ["N", 0.8333, 0.1667, 0.5115], ["Ga", 0.0, 0.5, 0.4712], ["Ga", 0.1667, 0.8333, 0.4712], ["Ga", 0.0, 0.0, 0.4712], ["Ga", 0.1667, 0.3333, 0.4712], ["Ga", 0.3333, 0.6667, 0.4712], ["Ga", 0.3333, 0.1667, 0.4712], ["Ga", 0.5, 0.5, 0.4712], ["Ga", 0.6667, 0.8333, 0.4712], ["Ga", 0.5, 0.0, 0.4712], ["Ga", 0.6667, 0.3333, 0.4712], ["Ga", 0.8333, 0.6667, 0.4712], ["Ga", 0.8333, 0.1667, 0.4712], ["N", 0.1667, 0.6667, 0.458], ["N", 0.3333, 1.0, 0.458], ["N", 0.1667, 0.1667, 0.458], ["N", 0.3333, 0.5, 0.458], ["N", 0.5, 0.8333, 0.458], ["N", 0.5, 0.3333, 0.458], ["N", 0.6667, 0.6667, 0.458], ["N", 0.8333, 1.0, 0.458], ["N", 0.6667, 0.1667, 0.458], ["N", 0.8333, 0.5, 0.458], ["N", 0.0, 0.8333, 0.458], ["N", 1.0, 0.3333, 0.458], ["Ga", 0.1667, 0.6667, 0.4177], ["Ga", 0.3333, 1.0, 0.4177], ["Ga", 0.1667, 0.1667, 0.4177], ["Ga", 0.3333, 0.5, 0.4177], ["Ga", 0.5, 0.8333, 0.4177], ["Ga", 0.5, 0.3333, 0.4177], ["Ga", 0.6667, 0.6667, 0.4177], ["Ga", 0.8333, 1.0, 0.4177], ["Ga", 0.6667, 0.1667, 0.4177], ["Ga", 0.8333, 0.5, 0.4177], ["Ga", 0.0, 0.8333, 0.4177], ["Ga", 1.0, 0.3333, 0.4177], ["N", 0.0, 0.5, 0.4045], ["N", 0.1667, 0.8333, 0.4045], ["N", 0.0, 0.0, 0.4045], ["N", 0.1667, 0.3333, 0.4045], ["N", 0.3333, 0.6667, 0.4045], ["N", 0.3333, 0.1667, 0.4045], ["N", 0.5, 0.5, 0.4045], ["N", 0.6667, 0.8333, 0.4045], ["N", 0.5, 0.0, 0.4045], ["N", 0.6667, 0.3333, 0.4045], ["N", 0.8333, 0.6667, 0.4045], ["N", 0.8333, 0.1667, 0.4045], ["Ga", 0.0, 0.5, 0.3642], ["Ga", 0.1667, 0.8333, 0.3642], ["Ga", 0.0, 0.0, 0.3642], ["Ga", 0.1667, 0.3333, 0.3642], ["Ga", 0.3333, 0.6667, 0.3642], ["Ga", 0.3333, 0.1667, 0.3642], ["Ga", 0.5, 0.5, 0.3642], ["Ga", 0.6667, 0.8333, 0.3642], ["Ga", 0.5, 0.0, 0.3642], ["Ga", 0.6667, 0.3333, 0.3642], ["Ga", 0.8333, 0.6667, 0.3642], ["Ga", 0.8333, 0.1667, 0.3642], ["N", 0.1667, 0.6667, 0.351], ["N", 0.3333, 1.0, 0.351], ["N", 0.1667, 0.1667, 0.351], ["N", 0.3333, 0.5, 0.351], ["N", 0.5, 0.8333, 0.351], ["N", 0.5, 0.3333, 0.351], ["N", 0.6667, 0.6667, 0.351], ["N", 0.8333, 1.0, 0.351], ["N", 0.6667, 0.1667, 0.351], ["N", 0.8333, 0.5, 0.351], ["N", 0.0, 0.8333, 0.351], ["N", 1.0, 0.3333, 0.351], ["H", 0.3333, 1.0, 0.3299], ["H", 0.1667, 0.1667, 0.3299], ["H", 0.3333, 0.5, 0.3299], ["H", 0.5, 0.8333, 0.3299], ["H", 0.6667, 0.6667, 0.3299], ["H", 0.6667, 0.1667, 0.3299], ["H", 0.8333, 0.5, 0.3299], ["H", 0.0, 0.8333, 0.3299], ["H", 1.0, 0.3333, 0.3299], ["Ga", 0.995, 0.4941, 0.0006], ["Ga", 0.1722, 0.844, 0.0016], ["Ga", 0.0032, 0.0055, 0.0016], ["Ga", 0.1668, 0.3393, 0.9989], ["Ga", 0.3367, 0.6713, 0.0055], ["Ga", 0.335, 0.1661, 0.0001], ["Ga", 0.5028, 0.4996, 0.0009], ["Ga", 0.6736, 0.8363, 0.9996], ["Ga", 0.5002, 0.0014, 0.9991], ["Ga", 0.6623, 0.3386, 0.998], ["Ga", 0.8465, 0.6713, 0.9981], ["Ga", 0.8347, 0.169, 0.0002], ["N", 0.166, 0.6688, 0.012], ["N", 0.338, 0.0021, 0.0147], ["N", 0.1696, 0.174, 0.0124], ["N", 0.3357, 0.5035, 0.0132], ["N", 0.5059, 0.8358, 0.0132], ["N", 0.4972, 0.3319, 0.0143], ["N", 0.6745, 0.6683, 0.0116], ["N", 0.8364, 0.0029, 0.0149], ["N", 0.6666, 0.1712, 0.0113], ["N", 0.8325, 0.5, 0.0129], ["N", 0.0036, 0.8401, 0.014], ["N", 0.001, 0.3319, 0.0144], ["Ga", 0.165, 0.6667, 0.0538], ["Ga", 0.3344, 0.0009, 0.054], ["Ga", 0.1673, 0.168, 0.053], ["Ga", 0.3334, 0.4987, 0.0539], ["Ga", 0.5028, 0.8356, 0.0539], ["Ga", 0.4999, 0.3324, 0.0536], ["Ga", 0.6688, 0.6673, 0.0526], ["Ga", 0.8341, 0.0008, 0.054], ["Ga", 0.6667, 0.1681, 0.0524], ["Ga", 0.8321, 0.4996, 0.053], ["Ga", 0.9992, 0.8339, 0.0538], ["Ga", 0.9999, 0.3321, 0.0538], ["N", 0.0, 0.5, 0.0667], ["N", 0.1667, 0.8333, 0.0667], ["N", 0.0, 0.0, 0.0667], ["N", 0.1667, 0.3333, 0.0667], ["N", 0.3333, 0.6667, 0.0667], ["N", 0.3333, 0.1667, 0.0667], ["N", 0.5, 0.5, 0.0667], ["N", 0.6667, 0.8333, 0.0667], ["N", 0.5, 0.0, 0.0667], ["N", 0.6667, 0.3333, 0.0667], ["N", 0.8333, 0.6667, 0.0667], ["N", 0.8333, 0.1667, 0.0667], ["Ga", 0.0, 0.5, 0.1071], ["Ga", 0.1667, 0.8333, 0.1071], ["Ga", 0.0, 0.0, 0.1071], ["Ga", 0.1667, 0.3333, 0.1071], ["Ga", 0.3333, 0.6667, 0.1071], ["Ga", 0.3333, 0.1667, 0.1071], ["Ga", 0.5, 0.5, 0.1071], ["Ga", 0.6667, 0.8333, 0.1071], ["Ga", 0.5, 0.0, 0.1071], ["Ga", 0.6667, 0.3333, 0.1071], ["Ga", 0.8333, 0.6667, 0.1071], ["Ga", 0.8333, 0.1667, 0.1071], ["N", 0.1667, 0.6667, 0.1202], ["N", 0.3333, 1.0, 0.1202], ["N", 0.1667, 0.1667, 0.1202], ["N", 0.3333, 0.5, 0.1202], ["N", 0.5, 0.8333, 0.1202], ["N", 0.5, 0.3333, 0.1202], ["N", 0.6667, 0.6667, 0.1202], ["N", 0.8333, 1.0, 0.1202], ["N", 0.6667, 0.1667, 0.1202], ["N", 0.8333, 0.5, 0.1202], ["N", 0.0, 0.8333, 0.1202], ["N", 1.0, 0.3333, 0.1202], ["Ga", 0.1667, 0.6667, 0.1606], ["Ga", 0.3333, 1.0, 0.1606], ["Ga", 0.1667, 0.1667, 0.1606], ["Ga", 0.3333, 0.5, 0.1606], ["Ga", 0.5, 0.8333, 0.1606], ["Ga", 0.5, 0.3333, 0.1606], ["Ga", 0.6667, 0.6667, 0.1606], ["Ga", 0.8333, 1.0, 0.1606], ["Ga", 0.6667, 0.1667, 0.1606], ["Ga", 0.8333, 0.5, 0.1606], ["Ga", 0.0, 0.8333, 0.1606], ["Ga", 1.0, 0.3333, 0.1606], ["N", 0.0, 0.5, 0.1738], ["N", 0.1667, 0.8333, 0.1738], ["N", 0.0, 0.0, 0.1738], ["N", 0.1667, 0.3333, 0.1738], ["N", 0.3333, 0.6667, 0.1738], ["N", 0.3333, 0.1667, 0.1738], ["N", 0.5, 0.5, 0.1738], ["N", 0.6667, 0.8333, 0.1738], ["N", 0.5, 0.0, 0.1738], ["N", 0.6667, 0.3333, 0.1738], ["N", 0.8333, 0.6667, 0.1738], ["N", 0.8333, 0.1667, 0.1738], ["Ga", 0.0, 0.5, 0.2141], ["Ga", 0.1667, 0.8333, 0.2141], ["Ga", 0.0, 0.0, 0.2141], ["Ga", 0.1667, 0.3333, 0.2141], ["Ga", 0.3333, 0.6667, 0.2141], ["Ga", 0.3333, 0.1667, 0.2141], ["Ga", 0.5, 0.5, 0.2141], ["Ga", 0.6667, 0.8333, 0.2141], ["Ga", 0.5, 0.0, 0.2141], ["Ga", 0.6667, 0.3333, 0.2141], ["Ga", 0.8333, 0.6667, 0.2141], ["Ga", 0.8333, 0.1667, 0.2141], ["N", 0.1667, 0.6667, 0.2273], ["N", 0.3333, 1.0, 0.2273], ["N", 0.1667, 0.1667, 0.2273], ["N", 0.3333, 0.5, 0.2273], ["N", 0.5, 0.8333, 0.2273], ["N", 0.5, 0.3333, 0.2273], ["N", 0.6667, 0.6667, 0.2273], ["N", 0.8333, 1.0, 0.2273], ["N", 0.6667, 0.1667, 0.2273], ["N", 0.8333, 0.5, 0.2273], ["N", 0.0, 0.8333, 0.2273], ["N", 1.0, 0.3333, 0.2273], ["H", 0.3333, 1.0, 0.2483], ["H", 0.1667, 0.1667, 0.2483], ["H", 0.3333, 0.5, 0.2483], ["H", 0.5, 0.8333, 0.2483], ["H", 0.6667, 0.6667, 0.2483], ["H", 0.6667, 0.1667, 0.2483], ["H", 0.8333, 0.5, 0.2483], ["H", 0.0, 0.8333, 0.2483], ["H", 1.0, 0.3333, 0.2483], ["O", 0.689, 0.047, 0.8339], ["O", 0.2453, 0.1311, 0.7329], ["B", 0.4367, 0.9581, 0.9367], ["O", 0.6654, 0.4602, 0.8655], ["B", 0.6954, 0.6424, 0.7058], ["B", 0.5541, 0.6434, 0.8616], ["O", 0.099, 0.4708, 0.9237], ["O", 0.3151, 0.2254, 0.6712], ["O", 0.4769, 0.7165, 0.9307], ["O", 0.9843, 0.4438, 0.9648], ["B", 0.7823, 0.9984, 0.6305], ["B", 0.0742, 0.2097, 0.7096], ["B", 0.385, 0.1701, 0.733], ["O", 0.2385, 0.1304, 0.6256], ["O", 0.9724, 0.0699, 0.9157], ["B", 0.9795, 0.6451, 0.8851], ["O", 0.1145, 0.2433, 0.8238], ["B", 0.7371, 0.8706, 0.8807], ["B", 0.7463, 0.0169, 0.8118], ["B", 0.9122, 0.7937, 0.7784], ["O", 0.7154, 0.5603, 0.7235], ["B", 0.2512, 0.2021, 0.8788], ["O", 0.1784, 0.9007, 0.8325], ["B", 0.2606, 0.3153, 0.6731], ["B", 0.3348, 0.7502, 0.68], ["B", 0.2018, 0.2125, 0.7464], ["O", 0.4716, 0.2719, 0.7515], ["B", 0.6751, 0.3582, 0.6659], ["O", 0.3406, 0.9947, 0.9278], ["O", 0.9535, 0.1176, 0.6958], ["O", 0.5021, 0.4296, 0.7875], ["O", 0.2146, 0.733, 0.6913], ["B", 0.5482, 0.4057, 0.9499], ["B", 0.8336, 0.0087, 0.9606], ["O", 0.9222, 0.676, 0.9636], ["O", 0.0027, 0.9496, 0.6755], ["O", 0.6769, 0.8825, 0.9038], ["O", 0.1875, 0.5748, 0.8349], ["B", 0.9768, 0.1894, 0.8257], ["O", 0.0409, 0.6622, 0.8192], ["O", 0.1889, 0.3104, 0.6963], ["O", 0.1128, 0.0848, 0.8766], ["O", 0.3392, 0.7152, 0.6152], ["B", 0.9624, 0.0542, 0.6692], ["O", 0.5603, 0.6111, 0.7002], ["O", 0.8924, 0.7321, 0.7524], ["B", 0.4205, 0.3366, 0.7679], ["B", 0.8722, 0.4253, 0.6348], ["B", 0.9411, 0.8256, 0.6882], ["O", 0.1282, 0.7886, 0.651], ["Pr", 0.2867, 0.4462, 0.837], ["Pr", 0.5965, 0.2766, 0.8921], ["O", 0.0266, 0.7073, 0.607], ["O", 0.2849, 0.3089, 0.7656], ["B", 0.7826, 0.6021, 0.7486], ["B", 0.3254, 0.4317, 0.6278], ["O", 0.9971, 0.0054, 0.6133], ["B", 0.1043, 0.6265, 0.8395], ["O", 0.7335, 0.5091, 0.7699], ["B", 0.2509, 0.0159, 0.9465], ["O", 0.9496, 0.5575, 0.6464], ["O", 0.7616, 0.3284, 0.6505], ["O", 0.9764, 0.0192, 0.9617], ["O", 0.7995, 0.7677, 0.695], ["B", 0.659, 0.7472, 0.6377], ["O", 0.4563, 0.4934, 0.6161], ["O", 0.1434, 0.0146, 0.9292], ["O", 0.6906, 0.4802, 0.8171], ["O", 0.6329, 0.3612, 0.9616], ["O", 0.2026, 0.3676, 0.6139], ["B", 0.0845, 0.8026, 0.8154], ["O", 0.7281, 0.8775, 0.9636], ["O", 0.9178, 0.2293, 0.8468], ["O", 0.504, 0.9338, 0.9157], ["O", 0.4653, 0.9677, 0.6174], ["O", 0.2664, 0.3299, 0.8814], ["O", 0.7157, 0.1902, 0.872], ["O", 0.0301, 0.834, 0.7927], ["O", 0.1003, 0.682, 0.9337], ["O", 0.546, 0.5518, 0.8401], ["B", 0.5508, 0.8369, 0.9172], ["O", 0.1592, 0.8674, 0.9639], ["O", 0.4864, 0.4719, 0.9641], ["B", 0.1197, 0.7618, 0.6792], ["O", 0.4635, 0.9498, 0.9636], ["O", 0.7112, 0.4954, 0.6081], ["O", 0.9685, 0.7562, 0.8901], ["O", 0.9024, 0.3924, 0.6101], ["O", 0.6262, 0.0888, 0.7009], ["O", 0.8871, 0.0926, 0.8066], ["O", 0.3969, 0.8376, 0.6581], ["B", 0.7297, 0.8658, 0.7757], ["Pr", 0.3657, 0.4897, 0.9193], ["B", 0.6885, 0.5379, 0.633], ["O", 0.9304, 0.5236, 0.9022], ["O", 0.4384, 0.6092, 0.8759], ["B", 0.4602, 0.088, 0.6259], ["O", 0.6646, 0.913, 0.7937], ["O", 0.3544, 0.1689, 0.8774], ["O", 0.836, 0.1306, 0.9633], ["B", 0.5599, 0.1616, 0.7018], ["O", 0.8044, 0.1094, 0.6164], ["O", 0.0131, 0.7574, 0.694], ["B", 0.0348, 0.5529, 0.9203], ["O", 0.0864, 0.6568, 0.8673], ["O", 0.6534, 0.4665, 0.6572], ["O", 0.7301, 0.6805, 0.6328], ["O", 0.1711, 0.3852, 0.9613], ["Pr", 0.1984, 0.9163, 0.8777], ["O", 0.8084, 0.8153, 0.7883], ["O", 0.6052, 0.2888, 0.6885], ["B", 0.0983, 0.0992, 0.6296], ["B", 0.6376, 0.4972, 0.8414], ["B", 0.0511, 0.7385, 0.9527], ["B", 0.7744, 0.1582, 0.8514], ["B", 0.0354, 0.6845, 0.6342], ["O", 0.068, 0.1557, 0.6516], ["O", 0.8699, 0.9723, 0.8727], ["O", 0.4012, 0.0916, 0.65], ["B", 0.081, 0.4266, 0.951], ["O", 0.8183, 0.9884, 0.6573], ["O", 0.5177, 0.3928, 0.9227], ["O", 0.4983, 0.1888, 0.6066], ["O", 0.3154, 0.1304, 0.9639], ["O", 0.0782, 0.2013, 0.7377], ["B", 0.6437, 0.4746, 0.7912], ["O", 0.3165, 0.4316, 0.6566], ["O", 0.4349, 0.1095, 0.716], ["Pr", 0.7128, 0.9511, 0.7072], ["O", 0.5641, 0.7243, 0.6575], ["O", 0.6869, 0.8589, 0.6188], ["O", 0.4023, 0.6884, 0.6926], ["B", 0.0381, 0.0369, 0.9354], ["B", 0.3958, 0.8304, 0.6305], ["B", 0.9844, 0.0467, 0.8879], ["O", 0.7137, 0.869, 0.7482], ["B", 0.3192, 0.1531, 0.6497], ["B", 0.5029, 0.6623, 0.6822], ["O", 0.6807, 0.7614, 0.8629]]}, "definitions": "The barrier for holes is the channel's valence edge less the insulator's, and that for electrons is the insulator's conduction edge less the channel's. By our own rule, the glass's valence edge passes over one filled level for every 20 anions, which in oxides usually puts it 0.2 to 0.7 eV under the highest, and with nitrogen can put it further. Its conduction edge passes over up to as many empty levels that are spread over fewer than ten atoms.", "run_times": ["r²SCAN and HSE06 on the channel's crystal in our DFT code (4 atoms): 11 s on 16 vCPUs (Intel Xeon).", "melt, quench and vibrations of the glass with PET-MAD, 6 runs (125 atoms): 2,729 to 3,702 s each on 4 vCPUs (AMD EPYC).", "r²SCAN relaxation of the glass in our DFT code, 6 runs (125 atoms): 337 to 1,354 s each on 16 vCPUs (Intel Xeon).", "levels of the glass in our DFT code, once with HSE06 and twice with dielectric-dependent PBE0, 6 runs (125 atoms): 328 to 942 s each on 16 vCPUs (Intel Xeon).", "melt and quench of the insulator on the channel with PET-MAD, 10 runs (307 atoms): 874 to 2,074 s each on 16 vCPUs (AMD EPYC, Intel Xeon).", "r²SCAN relaxation of the stack in our DFT code, 10 runs (397 atoms): 694 to 1,571 s each on 16 vCPUs (Intel Xeon)."]}